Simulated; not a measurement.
{"formula": "Sr(BrO3)2", "space_group": "Cc", "property": "quasiparticle band gap", "method": {"name": "G₀W₀ from r²SCAN, without phonons or spin–orbit coupling, but for the values that name the coupling", "program": "dft", "known_error": "In our tests on 11 crystals to which it gave over 7 eV, G₀W₀ from r²SCAN missed the measured band gap by 0.45 eV on average and by up to 0.9, and was too wide in all five oxides and too narrow in three of four fluorides."}, "notes": ["For the gap with spin–orbit coupling, each band edge is moved as the coupling moves it in r²SCAN.", "Excitons absorb light below this gap: by some tens of meV in a covalent semiconductor, by up to several tenths of an eV in an oxide, and by 1 to 4 eV where molecular ions or separate groups, such as NO₂⁻ or VO₄³⁻, hold them.", "The DFT code gives the quasiparticle levels, and our own scripts extrapolate them in plane waves and k-points and interpolate them onto a denser mesh of k-points.", "Coordinates of k are in the reciprocal axes of the conventional cell."], "structure": {"cell": {"a": 7.591, "b": 11.775, "c": 7.435, "beta": 120.22}, "sites": [["Sr", "4a", 0, 0.1243, 0], ["Br", "4a", 0.0321, 0.4371, 0.9703], ["Br", "4a", 0.0914, 0.1855, 0.5447], ["O", "4a", 0.0297, 0.0815, 0.3709], ["O", "4a", 0.148, 0.1139, 0.7583], ["O", "4a", 0.1669, 0.4684, 0.4272], ["O", "4a", 0.1986, 0.3335, 0.1037], ["O", "4a", 0.3176, 0.2255, 0.5869], ["O", "4a", 0.3896, 0.1243, 0.2404]], "relaxed_in": "r²SCAN", "starting_structure": "a calculated one from the Materials Project"}, "values": {"band_gap_eV": 7.6, "gap_type": "direct, or nearly so", "valence_top_at": "near k = (0.44, 0, −0.31)", "conduction_bottom_at": "near k = (0.44, 0, −0.31)", "least_direct_gap_eV": 7.6, "numerical_error_eV": 0.07, "quasiparticle_weight_at_valence_top": 0.78, "quasiparticle_weight_at_conduction_bottom": 0.83, "gap_between_the_same_states_in_r²SCAN_eV": 4.91, "gap_between_the_same_states_with_bare_exchange_eV": 14.2, "band_gap_with_spin_orbit_eV": 7.56, "least_direct_gap_with_spin_orbit_eV": 7.56}, "ground_state": {"method": "r²SCAN", "program": "dft", "energy_above_hull_meV_per_atom": 98, "band_gap_eV": 4.91, "magnetic_order": "none"}, "notes_on_the_results": {"notes": ["Other k-points, in another valley or along a flat band, lie so near an edge in energy that whether the gap is direct is too close to tell. Taken at face value, the valence band is about as high at Γ as at a point near k = (0.44, 0, −0.31), and the conduction band is 0.02 eV higher at a point near k = (0, 0.63, 0) than at a point near k = (0.44, 0, −0.31).", "On 27 k-points, with the screening and the empty bands cut off at 100 eV, G₀W₀'s gap is an unconverged 7.35 eV. Extrapolating the mesh, from 8 and 27 points, changes that by 0.00 eV. Extrapolating the basis, by runs with harder PAW files and cutoffs of up to 260 eV on a coarser mesh, and by a remainder that is fitted to higher cutoffs in small cells, changes it by +0.25 eV. An edge lies between the mesh's points, where the correction is interpolated. The numerical error is about ±0.07 eV, mostly from the basis.", "Leaving out phonons usually makes so wide a gap wider than the real one, but G₀W₀ itself can fall short here, and the two errors then partly cancel: against measured gaps with the phonons' narrowing removed, G₀W₀ from r²SCAN was 0.3 eV too narrow in MgO and 0.9 in LiF."]}, "run_times": {"this_property": ["G₀W₀@r²SCAN quasiparticle energies with their ground state, 4 runs (18 atoms): from 11 s (2 k-points, 712 bands, 100 eV screening cutoff) to 46 s (2 k-points, 1,462 bands, 165 eV screening cutoff) on 4 vCPUs (Intel Xeon), summing to 1.9 min.", "G₀W₀@r²SCAN quasiparticle energies with their ground state, 2 runs (18 atoms): 41 s (2 k-points, 2,813 bands, 260 eV screening cutoff) and 71 s (3×3×3 k-mesh, 712 bands, 100 eV screening cutoff) on 16 vCPUs (Intel Xeon).", "r²SCAN single point with band energies, 2 runs (18 atoms, 36 k-points): 14 s (bands at 3 k-points) and 17 s (bands at 9 k-points) on 4 vCPUs (Intel Xeon).", "r²SCAN+SOC single point with band energies (18 atoms, 36 k-points, with a search for the band edges over many further k-points): 22 s on 16 vCPUs (Intel Xeon).", "Together these used 45 vCPU-minutes."]}}